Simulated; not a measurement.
{"formula": "MgNiPdSn", "space_group": "F-43m", "property": "Mössbauer parameters", "of": {"nucleus": "119Sn"}, "method": {"name": "r²SCAN", "program": "dft", "known_error": "In our tests its isomer shifts missed 27 measured ones by 0.12 mm/s on average, and its splittings were typically a quarter off, and too large for tin(II)."}, "notes": ["The parameters are for atoms at rest. Velocities are for the γ ray of 23.87 keV.", "The isomer shift is against CaSnO₃ or SnO₂, from the density at the nucleus by a straight line that is fitted to the measured shifts of 27 sites. How well it ranks similar crystals hasn't been tested.", "The values leave out spin–orbit coupling."], "values": {"sites": {"Sn": {"isomer_shift_mm_per_s": 1.35, "quadrupole_splitting_mm_per_s": 0}}}, "structure": {"cell": {"a": 6.294}, "sites": [["Mg", "4a", 0, 0, 0], ["Ni", "4c", 0.25, 0.25, 0.25], ["Pd", "4d", 0.75, 0.75, 0.75], ["Sn", "4b", 0.5, 0.5, 0.5]], "relaxed_in": "r²SCAN", "starting_structure": "a calculated one from the Open Quantum Materials Database"}, "ground_state": {"method": "r²SCAN", "program": "dft", "energy_above_hull_meV_per_atom": 57, "magnetic_order": "none"}, "notes_on_the_results": {"notes": ["By Löwdin's projections, Sn's valence shell holds 1.46 s and 3.43 p electrons. These counts move charge from anions to cations, so they compare only between sites with like neighbours, and to about 0.03 electron. In a few test crystals an s electron was worth about +3.6 mm/s of shift, and a p electron −0.4."]}, "run_times": {"this_property": ["r²SCAN single point with electric field gradients, 2 runs (4 atoms): 20 s (18×18×18 k-mesh) and 44 s (25×25×25 k-mesh) on 4 vCPUs (AMD EPYC).", "r²SCAN single point (4 atoms, 15×15×15 k-mesh): 14 s on 4 vCPUs (AMD EPYC).", "Together these used 5.2 vCPU-minutes."]}}